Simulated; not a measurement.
{"formula": "MgIn4", "space_group": "C2", "property": "electric field gradients and quadrupole couplings", "method": {"name": "r²SCAN", "program": "dft", "known_error": "In our tests on 74 crystals, 83 quadrupole couplings of various elements lay typically 10% from the measured ones, and within 25% four times in five, though small ones can be far off."}, "notes": ["The gradients are for atoms at rest. Vzz is the tensor's principal value of largest size. A coupling is the size of eQVzz/h, for the isotope's tabulated quadrupole moment Q (Stone, IAEA, INDC(NDS)-0833, 2021). A site's number counts its element's sites in the structure's order.", "Spin–orbit coupling is left out, which can move the gradients at and beside In. In our tests it moved some heavy elements' by next to nothing, and Bi's in Bi₂Se₃ by over half."], "caution": "Some of these results are doubtful; see the notes after them.", "values": {"sites": {"Mg": {"Vzz_1e21_V_per_m2": 0.49, "asymmetry": 0.53, "isotope": "25Mg", "quadrupole_coupling_size_MHz": 2.37, "highest_NQR_line_MHz": 0.677}, "In1": {"Vzz_1e21_V_per_m2": 6.89, "asymmetry": 0.83, "Vzz_axis": "at 64° to its shortest bond (to In)", "isotope": "115In", "quadrupole_coupling_size_MHz": 129, "highest_NQR_line_MHz": 20.2}, "In2": {"Vzz_1e21_V_per_m2": 6.83, "asymmetry": 0.94, "Vzz_axis": "at 52° to its shortest bond (to In)", "isotope": "115In", "quadrupole_coupling_size_MHz": 127, "highest_NQR_line_MHz": 19.6}, "In3": {"Vzz_1e21_V_per_m2": -9.16, "asymmetry": 0.52, "Vzz_axis": "at 34° to its shortest bond (to In)", "isotope": "115In", "quadrupole_coupling_size_MHz": 171, "highest_NQR_line_MHz": 27.8}, "In4": {"Vzz_1e21_V_per_m2": 8.95, "asymmetry": 0.24, "Vzz_axis": "at 70° to its shortest bond (to Mg)", "isotope": "115In", "quadrupole_coupling_size_MHz": 167, "highest_NQR_line_MHz": 27.7}, "In5": {"Vzz_1e21_V_per_m2": 4.85, "asymmetry": 0.19, "Vzz_axis": "at 89° to its shortest bond (to Mg)", "isotope": "115In", "quadrupole_coupling_size_MHz": 90.4, "highest_NQR_line_MHz": 15.0}}}, "structure": {"cell": {"a": 11.19, "b": 5.338, "c": 9.076, "beta": 106.9}, "sites": [["Mg", "4c", 0.2485, 0, 0.2541], ["In", "2a", 0, 0.1746, 0], ["In", "2b", 0, 0.4355, 0.5], ["In", "4c", 0.0043, 0.702, 0.2077], ["In", "4c", 0.168, 0.9761, 0.5445], ["In", "4c", 0.2609, 0.0043, 0.9091]], "relaxed_in": "r²SCAN", "starting_structure": "a calculated one from the Alexandria database"}, "ground_state": {"method": "r²SCAN", "program": "dft", "energy_above_hull_meV_per_atom": 41, "magnetic_order": "none"}, "notes_on_the_results": {"notes": ["By Löwdin's projections, In1's p orbital along the axis of Vzz holds 0.56 electrons, and the two across it 0.70 each on average; In3's p orbital along the axis of Vzz holds 0.77 electrons, and the two across it 0.58 each on average; In4's p orbital along the axis of Vzz holds 0.53 electrons, and the two across it 0.72 each on average. These counts move charge from anions to cations, so they compare only between sites with like neighbours, and to about 0.03 electron. In our tests an imbalance of under 0.2 electron followed the gradient poorly.", "At Mg, a coarser mesh of k-points may change the gradient by up to a quarter, or by 0.04 × 10²¹ V/m² where it is small.", "Where the asymmetry is near 1, Vzz's sign and axis say little.", "The remaining notes are on the crystal's structure and ground state.", "Another structure of this formula, one built by analogy with a form of Mg₄TlIn₁₅, in space group P4/mmm, lies 24 meV per atom below the crystal."]}, "run_times": {"this_property": ["r²SCAN single point with electric field gradients, 2 runs (10 atoms): 26 s (720 k-points) and 73 s (1,600 k-points) on 16 vCPUs (Intel Xeon).", "r²SCAN single point (10 atoms, 384 k-points): 22 s on 16 vCPUs (Intel Xeon).", "Together these used 32 vCPU-minutes."]}}